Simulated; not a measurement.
{"formula": "SrIrCu2", "space_group": "R3m", "property": "optical response and colour of a metal", "method": {"name": "r²SCAN", "program": "dft", "known_error": "In our tests on 21 metals, its reflectance near 633 nm missed the measured one by 4 percentage points in the median, but by 19 to 28 in copper, TiN and AuAl₂, and in an earlier test by 38 in VN."}, "notes": ["The spectrum is that of independent particles, without local fields or spin–orbit coupling. The free electrons' damping isn't calculated, but taken as 0.1 eV. The transitions between bands are smeared by 0.1 eV, and their lifetimes, which would smooth peaks and dips, are left out.", "A reflectance is a flat surface's at normal incidence, and the colour is that of its mirror reflection in daylight. They and ε are means over polarisations. The film is free-standing and has that mean ε, and the sunlight is AM1.5G. The sphere is far smaller than the wavelength, and a value for a range is a mean over photon energy. The dip is the lowest clear local minimum from 390 to 750 nm, and its place is only rough.", "r²SCAN puts the filled d bands of Cu too high, so any transitions from them begin too low, in a true metal by some tenths of an eV.", "The lowest plasmon is taken as the first energy at which ε₁ rises through zero with an ε₂ under 2, or under 5 if that zero is sharp. The strongest peak of energy loss can lie far higher."], "structure": {"cell": {"a": 4.268, "c": 15.598}, "sites": [["Sr", "3a", 0, 0, 0], ["Ir", "3a", 0, 0, 0.1876], ["Cu", "3a", 0, 0, 0.5095], ["Cu", "3a", 0, 0, 0.8173]], "relaxed_in": "r²SCAN", "starting_structure": "a calculated one from the Alexandria database"}, "values": {"unscreened_plasma_energy_of_free_electrons_eV": 4.11, "least_unscreened_plasma_energy_over_polarisations_eV": 2.66, "polarisation_of_plasmon_and_onset": "across c", "lowest_plasmon_eV": 6.81, "interband_onset_eV": null, "reflectance_percent": {"450 nm": 51, "550 nm": 49, "633 nm": 47, "650 nm": 48}, "permittivity_at_633_nm": {"ε1": 0.86, "ε2": 15}, "dip_in_reflectance": {"wavelength_nm": 600, "reflectance_percent": 46}, "interband_ε2": {"0.5 eV": 20, "0.75 eV": 18, "1 eV": 23, "1.25 eV": 20, "1.5 eV": 15, "2 eV": 14, "3 eV": 9.1, "5 eV": 4.6}, "colour_CIELAB": {"L*": 75, "a*": -2, "b*": -2, "C*": 3}, "sunlight_absorbed_by_an_opaque_piece_percent": 49, "daylight_through_a_10_nm_film_percent": 29, "width_of_hyperbolic_range_eV": 0.0, "absorption_of_a_small_sphere_in_water_um2_per_um3": {"400 to 700 nm": 15, "700 to 1350 nm": 5.0}, "mean_interband_ε2_from_800_to_2500_nm": 19}, "ground_state": {"method": "r²SCAN", "program": "dft", "energy_above_hull_meV_per_atom": 89, "magnetic_order": "none"}, "notes_on_the_results": {"notes": ["The free electrons' plasma energy is 4.11 eV (4.7 across c and 2.7 along c). The plasmon is given for light polarised across c, where the crystal conducts best. With the transitions between bands, the lowest plasmon lies at 6.81 eV, where that polarisation's ε₁ rises through zero and ε₂, with the free electrons' part, is 1.6. By axis, the lowest plasmons are: 6.81 eV across c and 0.76 eV along c.", "Up to 8 eV, the mean ε₂ of the transitions between bands has a local peak of 23 at 1.0 eV. For light polarised across c, the ε₂ of the transitions between bands is already over 1 at 0.3 eV, the lowest energy that is looked at, so no onset is given. A clear window, in which it stays under 1 just above the plasmon, is looked for only where the plasmon lies under 5 eV.", "At 633 nm, by axis, ε is −2.5 + 18i across c and 7.6 + 7.8i along c. Depending on the polarisation, it reflects 55% across c and 32% along c, a contrast of 22 points by the unrounded values.", "Between 0.5 and 5 eV, a small sphere of it in water absorbs with its most prominent peak at 0.68 eV, where its cross-section for each volume is 11 μm² per μm³ and ε is −3.2 + 2.5i for the polarisation that absorbs most. By 5 eV that cross-section has risen further, to 114. The sphere's plasmon needs ε₁ near −3.5 and a small ε₂.", "From 0.76 eV to 4.50 eV, ε₁ is negative for one polarisation and positive for another, and that is the widest of several such stretches. But to count as hyperbolic it has to be larger in size than ε₂ in both, and no such range is 0.05 eV wide. Within that stretch it comes nearest at 3.76 eV, where ε is −4.5 + 6.2i across c and 6.7 + 8.1i along c.", "The remaining notes are on the crystal's structure and ground state.", "Spin–orbit coupling takes the ground state's density of states at the Fermi level from 0.43 to 0.53 per eV per atom."]}, "run_times": {"this_property": ["r²SCAN single point with independent-particle optics (4 atoms, 700 k-points, 175-point k-mesh for the optics, 68 bands, k·p interpolation between the k-points): 55 s on 4 vCPUs (Intel Xeon)."]}}